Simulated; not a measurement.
{"material": "LaRhZn", "space_group": "Pnma (62)", "method": "Plane-wave PAW DFT in our DFT code, on a perfect, fully ordered crystal, which may really be disordered, or stable only at another pressure or temperature. The main method, r²SCAN, relaxed it at 0 K within its space group, and searched its primitive cell for a lower electronic or magnetic state. Its Fermi surface is in r²SCAN, PBEsol, LAK (the meta-GGA of Lebeda, Aschebrock and Kümmel), HSE06 and r²SCAN with spin–orbit coupling, all from that structure and any moments, with no further search. Spin–orbit coupling is left out unless it's named. The interpolated bands were cut into sheets at a row of energies, for a thermal mean at 295 K, and Chambers's formula was summed over the electrons' semiclassical orbits on them, without magnetic breakdown. Except in any section on phonons, the scattering isn't calculated. Every state is assumed to have either the same mean free path λ or the same relaxation time, whose size then cancels from the weak-field Hall coefficient. In r²SCAN, PBEsol, LAK, HSE06 and r²SCAN with spin–orbit coupling the sheets are the program's coarser ones, since the run with the usual ones failed. The Hall tensors for assumed scattering in r²SCAN, PBEsol, LAK, HSE06 and r²SCAN with spin–orbit coupling, at 295 K, and any bands' parts of them, come instead from further runs, in which our own code summed the weak-field limit of Chambers's formula over the sheets' triangles, with no orbits. Those sheets were cut at the usual accuracy, though in PBEsol, LAK and HSE06 without the program's optional refinement.", "definitions": "The Hall tensor R is that of E = (R B) × J, and is negative for electrons. Its mean is a third of its trace. The Hall density is 1/|eR|, from that mean, and counts the carriers only for a single round pocket. ρλ is the resistivity times an equal path, and its mean is that of the mean conductivity. The Hall mobility is the size of the mean R over the mean resistivity, so in an anisotropic metal it mixes directions. It's left out where the anisotropy is extreme, or puts it above the mobility for every choice of axes. The ballistic conductance is per area of the named plane. x lies along a, y in the plane of a and b, and z at right angles to both.", "tests": "Our tests, as shares of a Hall tensor's largest component (or of 0.5e-10 m³/C, if that is more), for assumed scattering: in the main method, finer meshes and sheets moved about 4,000 metals' tensors at 0 K by a median 0.3%, about one in 100 by over 10%, and the worst by 56%. Our own sum over the triangles stands in for the orbits where the usual sheets failed, where ρλ differs over tenfold between directions, or where the tensors at 0 and 295 K lie very far apart. In PBEsol, VASP with BoltzTraP2 repeated 131 cells of up to 8 atoms within a median 2.5% for equal paths and 5% for equal times, though a tenth were over about 20% off, and the worst 73%. The finer settings moved the mean transverse magnetoresistance at 100 T nm by a median 0.3% of itself and up to 20%, where it's over 0.001%. HSE06's k-mesh is twice as coarse as the others', and neither it nor the phonons' meshes were tested.", "lab_check": "Our Hall coefficients missed their lab check, which was fixed beforehand for equal paths. In 15 nonmagnetic compounds at room temperature, two of them silicides and none an aluminide, the main method's differed from the measured ones by a median 59%, with one sign wrong, and 5 of 14 elements' signs were wrong too. For equal times the compounds' differed by 57%, with no sign wrong. With the phonons' own scattering they differed by 39%, with no sign wrong, in the 14 that gave a value. Most of the measurements are of films or were read off figures, and three doubtful ones were left out. Other studies of three of our worst misses, which we looked for only afterwards, differ from those used by up to tenfold and lie nearer to ours, so these figures may overstate our errors up to twofold.", "doubts": ["Some of these results are doubtful; see the notes after them."], "with_the_phonons'_scattering": "Its phonons weren't calculated, so its stability is unchecked too.", "Hall_coefficient_at_295_K_for_assumed_scattering_1e-10_m3_C": {"r²SCAN": {"equal_mean_free_paths": {"field along a": -9.01, "field along b": -1.78, "field along c": -0.579, "mean": -3.79}, "equal_relaxation_times": {"field along a": -7.13, "field along b": -3.49, "field along c": 0.305, "mean": -3.44}}, "PBEsol": {"equal_mean_free_paths": {"field along a": -7.66, "field along b": -3.41, "field along c": 0.26, "mean": -3.6}, "equal_relaxation_times": {"field along a": -6.6, "field along b": -4.87, "field along c": 0.681, "mean": -3.6}}, "LAK": {"equal_mean_free_paths": {"field along a": -10.0, "field along b": -2.09, "field along c": -1.34, "mean": -4.49}, "equal_relaxation_times": {"field along a": -7.49, "field along b": -3.69, "field along c": -0.421, "mean": -3.87}}, "HSE06": {"equal_mean_free_paths": {"field along a": -8.43, "field along b": -3.35, "field along c": -1.02, "mean": -4.27}, "equal_relaxation_times": {"field along a": -6.61, "field along b": -5.18, "field along c": -0.512, "mean": -4.1}}, "r²SCAN with spin–orbit coupling": {"equal_mean_free_paths": {"field along a": -8.06, "field along b": -2.21, "field along c": -0.401, "mean": -3.56}, "equal_relaxation_times": {"field along a": -6.09, "field along b": -4.03, "field along c": 0.528, "mean": -3.2}}}, "its_mean_for_equal_paths": {"sign": "All 5 methods with a value have it negative, though they share that assumption.", "range_across_methods_1e-10_m3_C": 0.93, "as_percent_of_their_mean_size": 24.0}, "from_that_mean": {"r²SCAN": {"sign": "as of electrons", "Hall_density_1e22_per_cm3": 1.65, "Hall_density_per_atom": 0.339, "Hall_mobility_for_each_nm_of_path_cm2_V_s": 1.57}, "PBEsol": {"sign": "as of electrons", "Hall_density_1e22_per_cm3": 1.73, "Hall_density_per_atom": 0.357, "Hall_mobility_for_each_nm_of_path_cm2_V_s": 1.5}, "LAK": {"sign": "as of electrons", "Hall_density_1e22_per_cm3": 1.39, "Hall_density_per_atom": 0.287, "Hall_mobility_for_each_nm_of_path_cm2_V_s": 1.87}, "HSE06": {"sign": "as of electrons", "Hall_density_1e22_per_cm3": 1.46, "Hall_density_per_atom": 0.301, "Hall_mobility_for_each_nm_of_path_cm2_V_s": 1.78}, "r²SCAN with spin–orbit coupling": {"sign": "as of electrons", "Hall_density_1e22_per_cm3": 1.75, "Hall_density_per_atom": 0.361, "Hall_mobility_for_each_nm_of_path_cm2_V_s": 1.44}}, "by_band_in_r²SCAN_for_equal_paths": {"about": "The bands near the Fermi level, upwards in energy, but for those with next to no part. Two that a screw axis sticks together on a face of the zone count as one.", "bands": [{"percent_of_the_conductivity": 0.4, "part_of_the_mean_Hall_coefficient_1e-10_m3_C": 0.322}, {"percent_of_the_conductivity": 51.9, "part_of_the_mean_Hall_coefficient_1e-10_m3_C": -0.898}, {"percent_of_the_conductivity": 30.6, "part_of_the_mean_Hall_coefficient_1e-10_m3_C": 0.998}, {"percent_of_the_conductivity": 16.3, "part_of_the_mean_Hall_coefficient_1e-10_m3_C": -3.56}, {"percent_of_the_conductivity": 0.7, "part_of_the_mean_Hall_coefficient_1e-10_m3_C": -0.65}]}, "magnetoresistance": {"about": "The rise of the resistivity in a field, in % and to no finer than 0.001, for equal paths. It depends only on the field times the path. A mean is over fields and currents along x, y and z. These values have no lab check.", "transverse_mean": {"r²SCAN": {"100 T nm": 3.1, "1000 T nm": 60.0}, "PBEsol": {"100 T nm": 3.5, "1000 T nm": 62.0}, "LAK": {"100 T nm": 2.9, "1000 T nm": 57.0}, "HSE06": {"100 T nm": 2.9, "1000 T nm": 55.0}, "r²SCAN with spin–orbit coupling": {"100 T nm": 4.8, "1000 T nm": 99.0}}, "longitudinal_mean": {"r²SCAN": {"100 T nm": 1.4, "1000 T nm": 27.0}, "PBEsol": {"100 T nm": 1.6, "1000 T nm": 29.0}, "LAK": {"100 T nm": 1.3, "1000 T nm": 26.0}, "HSE06": {"100 T nm": 1.3, "1000 T nm": 26.0}, "r²SCAN with spin–orbit coupling": {"100 T nm": 1.3, "1000 T nm": 19.0}}, "in_r²SCAN_at_100_T_nm": {"field along x": {"current along x": 1.6, "current along y": 1.7, "current along z": 5.1}, "field along y": {"current along x": 3.6, "current along y": 0.67, "current along z": 3.8}, "field along z": {"current along x": 3.1, "current along y": 1.5, "current along z": 2.0}}}, "Fermi_surface": {"r²SCAN": {"rho_lambda_1e-16_ohm_m2": {"along a": 28.5, "along b": 16.4, "along c": 35.1, "mean": 24.1}, "mean_speed_1e5_m_s": 3.79, "ballistic_conductance_1e15_S_m2": {"(001)": 0.244, "(100)": 0.275, "(010)": 0.392, "(110)": 0.373, "(101)": 0.275, "(011)": 0.388, "(111)": 0.369}}, "PBEsol": {"rho_lambda_1e-16_ohm_m2": {"along a": 29.4, "along b": 16.4, "along c": 33.4, "mean": 24.0}, "mean_speed_1e5_m_s": 3.56, "ballistic_conductance_1e15_S_m2": {"(001)": 0.252, "(100)": 0.271, "(010)": 0.394, "(110)": 0.372, "(101)": 0.272, "(011)": 0.389, "(111)": 0.368}}, "LAK": {"rho_lambda_1e-16_ohm_m2": {"along a": 27.4, "along b": 16.1, "along c": 37.3, "mean": 23.9}, "mean_speed_1e5_m_s": 3.8, "ballistic_conductance_1e15_S_m2": {"(001)": 0.236, "(100)": 0.282, "(010)": 0.397, "(110)": 0.379, "(101)": 0.28, "(011)": 0.392, "(111)": 0.374}}, "HSE06": {"rho_lambda_1e-16_ohm_m2": {"along a": 28.5, "along b": 16.2, "along c": 35.5, "mean": 24.0}, "mean_speed_1e5_m_s": 4.56, "ballistic_conductance_1e15_S_m2": {"(001)": 0.243, "(100)": 0.275, "(010)": 0.396, "(110)": 0.376, "(101)": 0.275, "(011)": 0.392, "(111)": 0.371}}, "r²SCAN with spin–orbit coupling": {"rho_lambda_1e-16_ohm_m2": {"along a": 28.9, "along b": 16.5, "along c": 38.1, "mean": 24.7}, "mean_speed_1e5_m_s": 3.7, "ballistic_conductance_1e15_S_m2": {"(001)": 0.228, "(100)": 0.269, "(010)": 0.386, "(110)": 0.367, "(101)": 0.267, "(011)": 0.381, "(111)": 0.363}}}, "at_0_K": {"Hall_coefficient_1e-10_m3_C": {"r²SCAN": {"equal_mean_free_paths": {"field along a": -7.47, "field along b": -0.358, "field along c": -0.706, "mean": -2.84}, "equal_relaxation_times": {"field along a": -7.04, "field along b": -2.68, "field along c": 0.164, "mean": -3.18}}}, "largest_change_of_a_component_with_finer_meshes_and_sheets_in_r²SCAN": {"equal_mean_free_paths": {"1e-10_m3_C": 0.018, "percent_of_the_largest_component": 0.2}, "equal_relaxation_times": {"1e-10_m3_C": 0.03, "percent_of_the_largest_component": 0.4}}}, "copper_calculated_likewise": {"Hall_coefficient_at_295_K_1e-10_m3_C": {"with_the_phonons'_scattering": {"r²SCAN": -0.399, "PBEsol": -0.389, "RPBE": -0.477}, "equal_mean_free_paths": {"r²SCAN": -0.357, "PBEsol": -0.358, "LAK": -0.35, "HSE06": -0.375}, "equal_relaxation_times": {"r²SCAN": -0.452, "PBEsol": -0.453, "LAK": -0.444, "HSE06": -0.472}}, "transverse_magnetoresistance_at_100_T_nm_percent": {"r²SCAN": 0.027, "PBEsol": 0.027, "LAK": 0.027, "HSE06": 0.028}}, "structure_in_r²SCAN": {"conventional_cell": {"lengths_A": [7.459, 4.0249, 16.4709], "angles_deg": [90.0, 90.0, 90.0]}, "primitive_vectors_A": [[7.459, 0.0, 0.0], [0.0, 4.0249, 0.0], [0.0, 0.0, 16.4709]], "fractional_sites": [["La", 0.0482, 0.25, 0.2171], ["La", 0.4518, 0.75, 0.7171], ["La", 0.9518, 0.75, 0.7829], ["La", 0.5482, 0.25, 0.2829], ["La", 0.1731, 0.25, 0.4405], ["La", 0.3269, 0.75, 0.9405], ["La", 0.8269, 0.75, 0.5595], ["La", 0.6731, 0.25, 0.0595], ["Rh", 0.2377, 0.25, 0.067], ["Rh", 0.2623, 0.75, 0.567], ["Rh", 0.7623, 0.75, 0.933], ["Rh", 0.7377, 0.25, 0.433], ["Rh", 0.2485, 0.25, 0.8164], ["Rh", 0.2515, 0.75, 0.3164], ["Rh", 0.7515, 0.75, 0.1836], ["Rh", 0.7485, 0.25, 0.6836], ["Zn", 0.1277, 0.25, 0.6483], ["Zn", 0.3723, 0.75, 0.1483], ["Zn", 0.8723, 0.75, 0.3517], ["Zn", 0.6277, 0.25, 0.8517], ["Zn", 0.4983, 0.25, 0.5583], ["Zn", 0.0017, 0.75, 0.0583], ["Zn", 0.5017, 0.75, 0.4417], ["Zn", 0.9983, 0.25, 0.9417]]}, "notes_on_the_results": {"doubts": ["For a field along at least one axis, the Hall coefficient's sign depends on the scattering.", "In r²SCAN its ρλ differs 2.1-fold between directions, so a polycrystal's Hall coefficient can lie far from this mean."]}, "run_times": ["r²SCAN relaxation of the crystal, with a search for lower electronic states, in our DFT code (24 atoms): 804 s on 32 vCPUs (AMD EPYC 9755).", "r²SCAN Fermi sheets at 295 K, with their orbits in a magnetic field, in our DFT code, in which at least one calculation stopped for want of memory: 650 s on 16 vCPUs (AMD EPYC).", "r²SCAN Fermi sheets at 295 K, with their orbits in a magnetic field, in our DFT code (24 atoms): 615 s on 16 vCPUs (Intel Xeon).", "r²SCAN Fermi sheets at 0 K, with their orbits in a magnetic field, in our DFT code, 2 runs (24 atoms): 107 to 288 s each on 16 vCPUs (AMD EPYC).", "PBEsol Fermi sheets at 295 K, with their orbits in a magnetic field, in our DFT code, in which at least one calculation stopped for want of memory: 1,074 s on 16 vCPUs (Intel Xeon).", "PBEsol Fermi sheets at 295 K, with their orbits in a magnetic field, in our DFT code (24 atoms): 463 s on 16 vCPUs (Intel Xeon).", "LAK Fermi sheets at 295 K, with their orbits in a magnetic field, in our DFT code, in which at least one calculation stopped for want of memory: 903 s on 16 vCPUs (AMD EPYC 9755).", "LAK Fermi sheets at 295 K, with their orbits in a magnetic field, in our DFT code (24 atoms): 264 s on 16 vCPUs (Intel Xeon).", "HSE06 Fermi sheets at 295 K, with their orbits in a magnetic field, in our DFT code, in which at least one calculation stopped for want of memory: 1,850 s on 16 vCPUs (Intel Xeon).", "HSE06 Fermi sheets at 295 K, with their orbits in a magnetic field, in our DFT code (24 atoms): 633 s on 16 vCPUs (Intel Xeon).", "r²SCAN with spin–orbit coupling Fermi sheets at 295 K, with their orbits in a magnetic field, in our DFT code, in which at least one calculation stopped for want of memory: 694 s on 16 vCPUs (AMD EPYC 9755).", "r²SCAN with spin–orbit coupling Fermi sheets at 295 K, with their orbits in a magnetic field, in our DFT code (24 atoms): 472 s on 16 vCPUs (AMD EPYC).", "r²SCAN Fermi sheets at 295 K, for the sum over their triangles, in our DFT code (24 atoms): 3,016 s on 16 vCPUs (Intel Xeon).", "PBEsol Fermi sheets at 295 K, for the sum over their triangles, in our DFT code (24 atoms): 379 s on 16 vCPUs (Intel Xeon).", "LAK Fermi sheets at 295 K, for the sum over their triangles, in our DFT code (24 atoms): 234 s on 16 vCPUs (AMD EPYC).", "HSE06 Fermi sheets at 295 K, for the sum over their triangles, in our DFT code (24 atoms): 735 s on 16 vCPUs (AMD EPYC).", "r²SCAN with spin–orbit coupling Fermi sheets at 295 K, for the sum over their triangles, in our DFT code, in which at least one calculation stopped for want of memory, 2 runs: 258 to 353 s each on 16 vCPUs (AMD EPYC, Intel Xeon).", "r²SCAN with spin–orbit coupling Fermi sheets at 295 K, for the sum over their triangles, in our DFT code, 2 runs (24 atoms): 591 to 4,224 s each on 32 vCPUs (AMD EPYC, Intel Xeon)."]}